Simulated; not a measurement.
{"series": "Loss of Et from ZrEtₙ as a radical, in the gas", "what_changes": "the number of ligands, n", "about": "These values are gathered from the members' own records, and the series may have further members that aren't given here. A pair of members is compared in the methods that have both. The methods disagree on it if two put it in opposite orders, each by more than any stated margin, and it's otherwise too close to tell if one is within that margin. Signs are counted likewise. A percentage is null where the mean size is within the margin. Agreement between methods doesn't show that they're right.", "quantities": [{"quantity": "the reaction's enthalpy at 298 K, in kJ/mol", "methods_and_checks": ["Single points, in Gaussian bases, on PBE0-D3(BJ) structures, with shared vibrational and spin–orbit terms. CCSD(T) is in a triple-zeta basis, with MP2's correction to quadruple zeta. A member may never have been made. The check that follows covers only the members that are marked as within it. On 30 measured transition metals' bond enthalpies (nearly all to F, Cl or methyl, and none of them to Zr or Hf), ωB97M-V is off by a mean of 18 kJ/mol (4.8%), and passes the marks that were set beforehand."], "members": [{"member": "ZrEt4", "ωB97M-V": 292.4, "PBE0-D3(BJ)": 277.3, "r²SCAN-D4": 263.4, "ωB97M(2)": 290.7, "CCSD(T)": 292.8}, {"member": "ZrEt3", "note": "In ωB97M-V the broken-symmetry singlet (a mixture of spins, with ⟨S²⟩ = 0.74 in ωB97M-V) of ZrEt2 is only 1 kJ/mol higher, which is too little to be sure of its spin.", "ωB97M-V": 271.7, "PBE0-D3(BJ)": 257.5, "r²SCAN-D4": 241.9, "ωB97M(2)": 272.0, "CCSD(T)": 273.5}, {"member": "ZrEt2", "note": "In ωB97M-V the broken-symmetry singlet (a mixture of spins, with ⟨S²⟩ = 0.74 in ωB97M-V) of ZrEt2 is only 1 kJ/mol higher, which is too little to be sure of its spin. The methods disagree on the spin of ZrEt: the quartet is lower in PBE0-D3(BJ) and r²SCAN-D4. Every value is for the doublet. Its own record has more doubts.", "ωB97M-V": 277.7, "PBE0-D3(BJ)": 296.8, "r²SCAN-D4": 288.9, "ωB97M(2)": 287.7, "CCSD(T)": 274.3}, {"member": "ZrEt", "note": "The methods disagree on the spin of ZrEt: the quartet is lower in PBE0-D3(BJ) and r²SCAN-D4. Every value is for the doublet. Zr has a degenerate ground state, whose spin–orbit lowering (about 9 kJ/mol to first order) is treated only roughly, and may be missed in part or wholly. Every method shares that error. The methods disagree on the spin of Zr: the quintet is lower in PBE0-D3(BJ) and r²SCAN-D4. Every value is for the triplet.", "ωB97M-V": 222.8, "PBE0-D3(BJ)": 234.9, "r²SCAN-D4": 227.1, "ωB97M(2)": 225.3, "CCSD(T)": 227.0}], "agreement": {"margin": 4.0, "all methods": {"on_each_member's_sign": {"agree": 4, "disagree": 0}, "on_each_pair's_order": {"agree": 4, "disagree": 1, "too_close_to_tell": 1}}, "PBE0-D3(BJ) against ωB97M-V": {"on_each_member's_sign": {"agree": 4, "disagree": 0}, "on_each_pair's_order": {"agree": 5, "disagree": 1}, "mean_difference": 0.475, "mean_absolute_difference_as_percent_of_the_mean_size": 5.7, "mean_absolute_difference_in_changes_between_members_as_percent_of_their_mean_size": 60.0}, "r²SCAN-D4 against ωB97M-V": {"on_each_member's_sign": {"agree": 4, "disagree": 0}, "on_each_pair's_order": {"agree": 5, "disagree": 1}, "mean_difference": -10.8, "mean_absolute_difference_as_percent_of_the_mean_size": 7.0, "mean_absolute_difference_in_changes_between_members_as_percent_of_their_mean_size": 72.8}, "ωB97M(2) against ωB97M-V": {"on_each_member's_sign": {"agree": 4, "disagree": 0}, "on_each_pair's_order": {"agree": 5, "disagree": 0, "too_close_to_tell": 1}, "mean_difference": 2.78, "mean_absolute_difference_as_percent_of_the_mean_size": 1.4, "mean_absolute_difference_in_changes_between_members_as_percent_of_their_mean_size": 17.4}, "CCSD(T) against ωB97M-V": {"on_each_member's_sign": {"agree": 4, "disagree": 0}, "on_each_pair's_order": {"agree": 5, "disagree": 0, "too_close_to_tell": 1}, "mean_difference": 0.75, "mean_absolute_difference_as_percent_of_the_mean_size": 0.9, "mean_absolute_difference_in_changes_between_members_as_percent_of_their_mean_size": 11.3}}}, {"quantity": "the length of the bond that breaks, in Å", "methods_and_checks": ["Relaxed in PBE0-D3(BJ), in the DFT code. On 33 measured gas-phase bond lengths, PBE0-D3(BJ) is off by a mean of 0.009 Å (0.5%), and passes the marks that were set beforehand."], "members": [{"member": "ZrEt4", "PBE0-D3(BJ)": 2.226}, {"member": "ZrEt3", "PBE0-D3(BJ)": 2.204}, {"member": "ZrEt2", "PBE0-D3(BJ)": 2.206}, {"member": "ZrEt", "PBE0-D3(BJ)": 2.142}]}]}